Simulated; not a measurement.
{"formula": "Ag7SeF5", "space_group": "Cmcm", "property": "electric field gradients and quadrupole couplings", "method": {"name": "r²SCAN", "program": "dft", "known_error": "These runs use's own PAW data, which differ from the ground state's."}, "notes": ["The gradients are for atoms at rest. Vzz is the tensor's principal value of largest size. A site's number counts its element's sites in the structure's order.", "The remaining notes are on the crystal's structure and ground state.", "r²SCAN puts Cu's and Ag's filled d levels too high, so such a compound's gap is typically 1 to 2 eV too narrow, and can close."], "caution": "Some of these results are doubtful; see the notes after them.", "values": {"sites": {"Ag1": {"Vzz_1e21_V_per_m2": 2.44, "asymmetry": 0.52, "Vzz_axis": "along a"}, "Ag2": {"Vzz_1e21_V_per_m2": 4.84, "asymmetry": 0.73, "Vzz_axis": "at 62° to its shortest bond (to F)"}, "Ag3": {"Vzz_1e21_V_per_m2": 6.56, "asymmetry": 0.43, "Vzz_axis": "at 64° to its shortest bond (to F)"}, "Ag4": {"Vzz_1e21_V_per_m2": 7.91, "asymmetry": 0.89, "Vzz_axis": "at 82° to its shortest bond (to F)"}, "Se": {"Vzz_1e21_V_per_m2": -7.13, "asymmetry": 0.31}, "F1": {"Vzz_1e21_V_per_m2": -2.19, "asymmetry": 0.09}, "F2": {"Vzz_1e21_V_per_m2": -4.57, "asymmetry": 1.0}, "F3": {"Vzz_1e21_V_per_m2": -3.94, "asymmetry": 0.27}}}, "structure": {"cell": {"a": 4.017, "b": 9.262, "c": 21.33}, "sites": [["Ag", "4c", 0, 0.4375, 0.25], ["Ag", "8f", 0, 0.0677, 0.1144], ["Ag", "8f", 0, 0.2267, 0.6811], ["Ag", "8f", 0, 0.3497, 0.0291], ["Se", "4c", 0, 0.133, 0.25], ["F", "4a", 0, 0, 0], ["F", "8f", 0, 0.3002, 0.5768], ["F", "8f", 0, 0.4075, 0.134]], "relaxed_in": "r²SCAN", "starting_structure": "a calculated one from the Alexandria database"}, "ground_state": {"method": "r²SCAN", "program": "dft", "energy_above_hull_meV_per_atom": 23, "magnetic_order": "none"}, "notes_on_the_results": {"notes": ["By Löwdin's projections in the DFT code, Ag2's d orbitals hold 9.94 electrons, and dxy + dx²−y² − (dxz + dyz)/2 − dz² is 0.00, with z along the axis of Vzz; Ag3's d orbitals hold 9.90 electrons, and dxy + dx²−y² − (dxz + dyz)/2 − dz² is 0.00, with z along the axis of Vzz; Ag4's d orbitals hold 9.93 electrons, and dxy + dx²−y² − (dxz + dyz)/2 − dz² is +0.01, with z along the axis of Vzz. These counts move charge from anions to cations, so they compare only between sites with like neighbours, and to about 0.03 electron. A positive imbalance makes Vzz more positive, but uneven p orbitals, which aren't counted, often outweigh it.", "At Se, F1, F2 and F3, a coarser mesh of k-points may change the gradient by up to a quarter, or by 0.04 × 10²¹ V/m² where it is small.", "Where the asymmetry is near 1, Vzz's sign and axis say little.", "The remaining notes are on the crystal's structure and ground state.", "The crystal's relaxation began in space group Cmc2_1 with 26 atoms in the primitive cell, and ended within 0.03 Å of the higher symmetry of space group Cmcm."]}, "run_times": {"this_property": ["r²SCAN single point with electric field gradients (26 atoms, 320 k-points): 6.8 min on 4 vCPUs (Intel Xeon).", "r²SCAN single point with electric field gradients on a coarser k-mesh as a check (26 atoms, 120 k-points): 2.4 min on 4 vCPUs (Intel Xeon).", "r²SCAN single point (26 atoms, 96 k-points): 70 s on 16 vCPUs (Intel Xeon).", "Together these used 55 vCPU-minutes."]}}